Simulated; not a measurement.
{"formula": "Na6U2Mo4O21", "space_group": "P-1", "property": "elastic stiffness", "method": {"name": "r²SCAN, from the stresses under strains of about 1% with the atoms relaxed, at 0 K", "program": "dft", "known_error": "In our tests of r²SCAN on semiconductors and insulators without moments, the bulk modulus was typically 6% from the measured one (167 crystals), and the shear modulus 4%, mostly too high (57)."}, "notes": ["The constants are the independent ones, in Voigt's notation, with x along a and y in the plane of a and b.", "The first three moduli are a polycrystal's, as Hill's means of Reuss's and Voigt's bounds, and they give the sound speeds and the Debye temperature. The hydrostatic bulk modulus is a single crystal's, in the limit of zero pressure. The minimum conductivity is Cahill's estimate of what vibrations alone would carry in the same solid fully disordered, at high temperature, and isn't the crystal's.", "An elastically stable crystal can still have unstable vibrations.", "The values leave out spin–orbit coupling.", "The remaining notes are on the crystal's structure and ground state.", "Where empty 5f levels set the gap, that in r²SCAN can be far narrower than a hybrid functional's, and we haven't tested it against measurement.", "With spin–orbit coupling a gap in r²SCAN is usually too narrow, so it needn't be nearer the real one than the gap without."], "caution": "The crystal's structure or ground state is in some doubt; see the notes after the results.", "structure": {"cell": {"a": 7.621, "b": 8.133, "c": 8.692, "alpha": 72.58, "beta": 79.51, "gamma": 65.31}, "sites": [["Na", "2i", 0.0473, 0.7589, 0.5096], ["Na", "2i", 0.2703, 0.0928, 0.1534], ["Na", "2i", 0.456, 0.3965, 0.8501], ["U", "2i", 0.2159, 0.9205, 0.8144], ["Mo", "2i", 0.0649, 0.5797, 0.1444], ["Mo", "2i", 0.44, 0.2522, 0.5169], ["O", "1a", 0, 0, 0], ["O", "2i", 0.0026, 0.2639, 0.7327], ["O", "2i", 0.0408, 0.9103, 0.7013], ["O", "2i", 0.1488, 0.3559, 0.2732], ["O", "2i", 0.1514, 0.3627, 0.9455], ["O", "2i", 0.2576, 0.6293, 0.0043], ["O", "2i", 0.2723, 0.4603, 0.5539], ["O", "2i", 0.3257, 0.0842, 0.572], ["O", "2i", 0.3855, 0.8169, 0.3461], ["O", "2i", 0.3989, 0.9256, 0.9231], ["O", "2i", 0.4518, 0.6978, 0.6871]], "relaxed_in": "r²SCAN", "starting_structure": "a measured one from the Crystallography Open Database"}, "values": {"bulk_modulus_GPa": 42.0, "shear_modulus_GPa": 20.9, "young_modulus_GPa": 53.9, "poisson_ratio": 0.29, "elastically_stable": true, "elastic_constants_GPa": {"C11": 68.3, "C12": 26.4, "C13": 33.0, "C22": 61.5, "C23": 34.8, "C33": 84.2, "C44": 24.9, "C55": 27.2, "C66": 19.3, "C14": 2.9, "C15": -12.4, "C16": -2.5, "C24": -2.5, "C25": -5.8, "C26": 5.1, "C34": 6.5, "C35": -15.5, "C36": -3.1, "C45": -7.4, "C46": -2.9, "C56": 2.3}, "density_g_per_cm3": 4.75, "hydrostatic_bulk_modulus_GPa": 39.3, "bulk_modulus_bounds_GPa": [39.3, 44.7], "shear_modulus_bounds_GPa": [19.6, 22.3], "universal_anisotropy_index": 0.81, "bulk_over_shear_modulus": 2.01, "young_moduli_along_x_y_z_GPa": [49.8, 41.1, 54.1], "linear_compressibilities_along_x_y_z_per_TPa": [9.81, 10.0, 5.64], "longitudinal_sound_speed_km_per_s": 3.84, "transverse_sound_speed_km_per_s": 2.1, "mean_sound_speed_km_per_s": 2.34, "debye_temperature_K": 288, "minimum_lattice_thermal_conductivity_W_per_m_K": 0.77}, "ground_state": {"method": "r²SCAN", "program": "dft", "energy_above_hull_meV_per_atom": 0, "magnetic_order": "none"}, "notes_on_the_results": {"notes": ["The remaining notes are on the crystal's structure and ground state.", "The ground state's band edges weren't searched for again with spin–orbit coupling, so its gap with that may be too wide."]}, "run_times": {"this_property": ["r²SCAN relaxation in a fixed cell for the elastic constants, 13 runs (33 atoms, 48 k-points): from 27 s (3 steps) to 64 s (7 steps) on 16 vCPUs, summing to 10 min."]}}